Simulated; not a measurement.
{"material": "amorphous Al₅₇Si₃₆Mg₇ oxide", "nominal_atomic_percent": {"Al": 21.55, "Mg": 2.65, "O": 62.19, "Si": 13.61}, "how_its_cells_were_made": "The learned potential PET-MAD-S 1.6 cooled 6 melts of about 102 atoms (starting temperature 3700 to 4300 K) at 81 to 94 K/ps, with its pressure corrected to DFT's, to 45% of their starting temperature, and then to 300 K in a few ps. VASP, in r²SCAN+rVV10 without spin, then relaxed each glass's atoms and volume at 0 K. Springs kept the hot anions from pairing. So fast a quench leaves more disorder than a real glass has, and the composition may really crystallise or unmix.", "cell": "Number 5 of 6. One cell's values scatter about the glass's.", "atoms_in_the_cell": {"Al": 22, "Mg": 3, "O": 62, "Si": 13}, "structure": {"method": "A learned potential's quench, last relaxed in r²SCAN+rVV10 by our DFT code.", "cubic_cell_side_angstrom": 10.475, "positions_angstrom": {"Al": [[2.06, 5.99, 9.52], [9.06, 6.66, 4.85], [10.29, 4.41, 3.7], [9.66, 6.13, 9.2], [4.79, 4.64, 1.66], [5.98, 1.77, 2.02], [2.24, 7.87, 1.7], [9.19, 4.03, 6.7], [2.38, 0.52, 0.91], [6.62, 1.02, 4.83], [0.82, 8.1, 7.48], [7.88, 1.89, 9.98], [9.01, 3.06, 1.69], [6.38, 2.73, 7.1], [6.28, 5.38, 6.73], [3.53, 3.82, 7.84], [2.27, 3.28, 5.32], [9.88, 1.68, 4.88], [0.22, 3.21, 9.1], [10.1, 0.01, 9.51], [4.42, 9.19, 10.08], [1.79, 0.45, 4.07]], "Mg": [[7.52, 9.02, 9.8], [5.08, 6.78, 4.57], [4.27, 9.82, 3.01]], "O": [[5.09, 3.92, 7.1], [0.81, 1.54, 8.78], [0.76, 9.67, 8.35], [5.53, 3.36, 2.74], [4.96, 3.85, 0.15], [2.48, 6.99, 3.21], [1.39, 4.32, 9.97], [6.3, 0.9, 6.66], [7.59, 1.91, 1.28], [5.44, 8.14, 3.18], [0.1, 10.38, 4.39], [0.31, 3.89, 1.9], [1.26, 1.97, 4.78], [3.05, 9.83, 4.68], [3.78, 2.37, 8.82], [3.9, 3.06, 4.83], [4.63, 6.6, 6.45], [9.42, 2.77, 10.31], [4.23, 5.22, 3.61], [4.84, 9.3, 6.45], [8.03, 4.5, 1.75], [2.17, 2.25, 0.69], [6.15, 5.1, 4.91], [5.95, 8.69, 0.57], [2.25, 6.72, 0.5], [9.41, 2.81, 3.54], [7.52, 4.08, 7.11], [5.7, 9.95, 8.94], [8.44, 0.44, 9.23], [0.76, 6.78, 8.63], [8.45, 7.31, 8.68], [3.38, 9.18, 1.2], [9.01, 10.02, 2.32], [0.56, 0.17, 0.62], [0.68, 8.53, 2.13], [2.75, 0.35, 7.04], [2.84, 4.53, 1.82], [9.81, 7.83, 6.54], [9.55, 6.01, 3.16], [2.28, 8.24, 6.6], [1.61, 4.61, 4.18], [9.44, 8.97, 10.43], [4.99, 1.29, 0.61], [9.56, 2.37, 6.42], [3.97, 7.93, 8.92], [7.39, 9.09, 7.15], [6.06, 6.21, 8.36], [2.64, 0.61, 2.62], [8.71, 8.29, 4.3], [7.63, 7.19, 1.85], [9.6, 6.1, 0.43], [5.78, 0.62, 3.35], [6.4, 2.7, 5.11], [6.43, 2.34, 9.03], [8.28, 0.49, 4.67], [9.84, 4.55, 8.29], [5.23, 6.26, 1.35], [7.67, 6.65, 6.11], [3.43, 5.48, 8.54], [9.72, 5.04, 5.36], [2.05, 3.65, 6.98], [2.92, 0.0, 9.68]], "Si": [[3.23, 9.46, 6.24], [4.55, 6.68, 8.09], [8.27, 7.74, 7.14], [10.14, 9.42, 1.32], [5.3, 3.78, 4.39], [9.12, 9.75, 3.92], [4.96, 2.43, 9.9], [1.66, 3.69, 1.02], [6.03, 7.56, 1.77], [8.67, 5.97, 1.72], [6.01, 9.93, 7.38], [2.69, 5.43, 3.25], [1.97, 0.43, 8.44]]}}, "density": {"method": "The volume that VASP's r²SCAN+rVV10 gave after the learned potential's quench.", "known_error": "It was 4% from the measured density (root mean square) in 45 oxide glasses and dense films.", "g_per_cm3": 2.92}, "thermal_conductivity": {"method": "Calculated by the harmonic theory of Allen and Feldman, in r²SCAN+rVV10 without spin, by our plane-wave PAW DFT code. That relaxed the cell's atoms again at its volume, to 0.003 eV/Å, and found its force constants by perturbation theory, at 500 eV and Γ. They were interpolated to 4×4×4 wavevectors, with the long-ranged forces of the Born charges. A mode's diffusivity sums its couplings to the others by the heat flux, and we gave that sum's delta function a Gaussian's standard deviation of 1.5 meV, which is four spacings of the lower half of the modes. The modes have Bose–Einstein statistics, and the structure is frozen at every temperature. Anharmonicity, the long free paths of sound waves, any electrons' heat and a film's interfaces are left out.", "known_error": "It usually reads low, and it failed its check on films. For about 55 bulk oxide glasses at room temperature, it gave a median 0.8 of the measured value, and 0.65 to 1.1 for eight in ten. About a quarter of those were measured as diffusivities, which we multiplied by our own heat capacities. For 19 oxide and nitride films the median was 0.8 too, but that range was 0.5 to 1.6, and it predicted the changes between one laboratory's films no better than assuming none. In–Zn and In–Ga–Zn oxides read 0.45 to 0.75, and no oxide of Hf or Zr could be checked. Other temperatures are nearly unchecked, and the cold values can be much lower still, as Si₃N₄'s was at 100 K.", "at_300_k_w_per_m_k": 1.23, "along_x_y_and_z_at_300_k_w_per_m_k": [1.21, 1.2, 1.28], "by_temperature_w_per_m_k": {"100 K": 0.515, "150 K": 0.784, "200 K": 0.981, "250 K": 1.12, "300 K": 1.23, "400 K": 1.36, "500 K": 1.45, "600 K": 1.49}}, "dielectric_response": {"method": "Perturbation theory in r²SCAN+rVV10 by our DFT code, on a shifted 2×2×2 mesh, with the ions' part from the harmonic modes at Γ. One soft mode can dominate that part in a cell.", "known_error": "These weren't themselves checked against measurements. In 356 oxide cells both constants were a median 2% above those of a method in VASP, whose static constant erred by about 25% against measured oxides. That one was 1.6 to 1.8 times too high for five of nine films with much La or Zr, and only 0.4 to 0.6 of the four highest measured constants, those of Nb₂O₅, SrTa₂O₆, LaLuO₃ and a bismuth borate.", "electronic_dielectric_constant": 2.65, "static_dielectric_constant": 6.98, "mean_born_charges_e": {"Al": 2.76, "Mg": 2.1, "O": -1.75, "Si": 3.16}}, "run_times": ["r²SCAN+rVV10 relaxation, perturbation theory with a field and Allen–Feldman sums in our DFT code (100 atoms): 367 s on 16 vCPUs (AMD EPYC)."]}